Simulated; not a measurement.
{"subject": "Segregation of O as an interstitial to the Σ5 (210)[001] symmetric tilt boundary of NiAl (CsCl type)", "series": ["Guests as interstitials at the Σ5 (210)[001] symmetric tilt boundary of NiAl (CsCl type), in which the guest changes", "O as an interstitial at the grain boundaries of NiAl (CsCl type), in which the boundary changes"], "method": "Plane-wave PAW r²SCAN, at a cutoff of 540 eV, with no spin–orbit coupling, zero-point energy or entropy. The periodic cell has 176 sites and one guest for every 0.73 nm² of the boundary, 8.6 Å from its images. Its size is fixed, and its second boundary, whose atoms are held, is 14.4 Å away. The learned potential PET-MAD proposed forms at the boundary from 66 starts. r²SCAN relaxed 7 of those forms, mostly the likeliest to be lowest. The perfect crystal, in a cell of 128 sites, was searched likewise. Throughout, the perfect crystal included, the guest is an added atom. It may prefer another sort of site, which isn't compared here. A guest beside a vacancy wasn't tried, and a large one may lie lower there. Relaxations ran to 0.015 eV/Å, looser than the program's default, on 5 k-points with a Gaussian smearing of 0.25 eV. Each energy is a single point on 27 k-points, at a smearing of 0.15 eV, with a search for lower electronic states, extrapolated to no smearing. In those the program solves a few k-points and interpolates to the rest, which isn't its default, and the search's trials take a coarser mesh. The other cells' meshes are about as dense. The other methods are such single points on r²SCAN's lowest structures, scaled to their own volume of NiAl: PBEsol (510 eV, lengths × 0.9993) and RPBE (510 eV, lengths × 1.0186). Neighbours are an element's atoms up to 1.25 times as far as its nearest. A segregation energy is a form's energy less that of the guest's lowest form in the perfect crystal, so a negative one means that the boundary binds it. Whether the guest would dissolve or precipitate isn't tested.", "known_errors": "In our tests on 6 cases in conducting compounds, twice the area moved the lowest segregation energy by 0.03 eV on average (3% of the mean size, and at most 0.05 eV), and the change in the work of separation by 0.02 eV on average (2% of the mean size, and at most 0.03 eV). Harder searches on other potentials found a form over 0.05 eV lower, in the bulk or at the boundary, in 1 of 20 random cases, and on the faces in 1 of 20. The wider cells were of NiAl, RuAl and TiN, the searches were in those, ZrN and TaN, and neither had a silicide or an antisite. An added guest in a conducting compound has many forms. ", "lab_check": "Too few measurements could be compared to pass or fail our segregation energies in conducting compounds. Against the only one, a loosely measured free energy in NiAl, r²SCAN bound the guest too strongly, by 438% of the measured size.", "clean_boundary": {"method": "r²SCAN", "crystal": "CsCl type", "sigma": 5, "disorientation_deg": 36.87, "energy_J_m2": 1.189, "excess_volume_A": 0.34, "work_of_separation_J_m2": 3.28, "roomiest_hole_radius_A": 1.98, "roomiest_hole_radius_in_the_bulk_A": 1.6, "repeat_in_coincidence_cells": 1, "found_by": "A search of 932 trials on interatomic potentials, ranked by the learned PET-MAD, varied the grains' slide, the boundary's number of atoms and its repeat, at the crystal's composition. r²SCAN relaxed the lowest candidates, and this is the lowest of those that ended soundly, or the simplest that ties with it."}, "in_the_perfect_crystal": [{"form": "interstitial", "r²SCAN": {"nearest_site_of_the_clean_cell_A": 1.59, "guest_to_neighbours_A": {"Al": [1.77, 1.77], "Ni": [1.92, 1.92]}, "guest_Voronoi_volume_A3": 8.4, "largest_move_of_the_host_A": 0.33, "guest_Bader_charge_e": -1.6}}], "at_the_boundary": [{"form": "interstitial, 0.3 Å from the plane", "such_places_per_nm2": 5.45, "r²SCAN": {"nearest_site_of_the_clean_cell_A": 1.75, "guest_to_neighbours_A": {"Al": [1.87, 1.9, 1.9, 1.93], "Ni": [2.47, 2.71, 3.06, 3.06]}, "guest_Voronoi_volume_A3": 9.6, "largest_move_of_the_host_A": 0.24, "guest_Bader_charge_e": -1.87, "segregation_energy_eV": -2.22}}, {"form": "interstitial, 0.9 Å from the plane", "such_places_per_nm2": 10.91, "r²SCAN": {"nearest_site_of_the_clean_cell_A": 1.69, "guest_to_neighbours_A": {"Al": [1.82, 1.83, 1.88], "Ni": [2.14]}, "guest_Voronoi_volume_A3": 9.6, "largest_move_of_the_host_A": 0.24, "guest_Bader_charge_e": -1.78, "segregation_energy_eV": -1.95}}, {"form": "interstitial, 0.7 Å from the plane", "such_places_per_nm2": 5.45, "r²SCAN": {"nearest_site_of_the_clean_cell_A": 1.77, "guest_to_neighbours_A": {"Al": [1.86, 1.86, 1.87], "Ni": [2.11]}, "guest_Voronoi_volume_A3": 9.5, "largest_move_of_the_host_A": 0.15, "guest_Bader_charge_e": -1.78, "segregation_energy_eV": -1.87}}, {"form": "interstitial, on the plane", "such_places_per_nm2": 5.45, "r²SCAN": {"nearest_site_of_the_clean_cell_A": 1.52, "guest_to_neighbours_A": {"Al": [1.79, 1.87, 1.87], "Ni": [2.24, 2.24]}, "guest_Voronoi_volume_A3": 9.8, "largest_move_of_the_host_A": 0.28, "guest_Bader_charge_e": -1.73, "segregation_energy_eV": -1.74}}, {"form": "interstitial, 0.9 Å from the plane", "such_places_per_nm2": 5.45, "r²SCAN": {"nearest_site_of_the_clean_cell_A": 1.71, "guest_to_neighbours_A": {"Al": [1.83, 1.84, 1.84], "Ni": [2.06]}, "guest_Voronoi_volume_A3": 9.6, "largest_move_of_the_host_A": 0.31, "guest_Bader_charge_e": -1.73, "segregation_energy_eV": -1.51}}], "lowest_form": {"segregation_energy_eV": {"r²SCAN": -2.22, "PBEsol": -2.08, "RPBE": -2.01}, "agreement": "The methods agree on the sign. In r²SCAN, PBEsol and RPBE the boundary binds the guest. They span 0.21 eV, or 9% of the largest."}, "cohesion": {"method": "The cell is parted at the weakest cut that was found for the clean boundary (others may be as weak) by 13 Å of vacuum, with a dipole correction, and relaxed. The change in the work of separation is the guest's energy on the faces less that in its lowest form at the boundary (Rice and Wang's measure), so a positive one strengthens it and a negative one embrittles it. This is ideal brittle parting, with no plasticity, and it matters only as far as the guest gathers there. r²SCAN relaxed 3 of the potential's forms on the faces.", "lab_check": "Too few measurements could be compared to pass or fail our changes to cohesion in conducting compounds. r²SCAN had the right sign for 0 of 2 guests that mechanical tests find to strengthen NiAl's boundaries, or for 2 of 2 with the guest left where the cut finds it. No other compound was checked.", "doubts": ["Some of these results are doubtful; see the notes after them."], "with_the_guest_in_its_lowest_form_on_or_just_under_either_face": {"form": "added, 1.2 Å beyond the outermost plane of a face that ends in Al", "r²SCAN": {"guest_to_neighbours_A": {"Al": [1.74, 1.74]}, "largest_move_of_the_host_A": 0.17, "guest_Bader_charge_e": -1.66, "change_in_work_function_eV": 0.42, "segregation_energy_eV": -3.47}, "change_in_work_of_separation_eV_per_guest": {"r²SCAN": -1.25, "PBEsol": -1.19, "RPBE": -1.36}, "at_this_coverage": {"r²SCAN": {"J_m2": -0.27, "percent_of_the_clean_work": -8.3}}, "agreement": "The methods agree on the sign. In r²SCAN, PBEsol and RPBE it lowers the work of separation of the boundary. They span 0.17 eV, or 13% of the largest."}, "with_the_guest_left_where_that_cut_finds_it": {"form": "added, 0.8 Å beyond the outermost plane of a face that ends in Al", "r²SCAN": {"guest_to_neighbours_A": {"Al": [1.72, 1.76]}, "largest_move_of_the_host_A": 0.51, "guest_Bader_charge_e": -1.68, "change_in_work_function_eV": 0.32, "segregation_energy_eV": -3.04}, "change_in_work_of_separation_eV_per_guest": {"r²SCAN": -0.82, "PBEsol": -0.8, "RPBE": -0.97}, "at_this_coverage": {"r²SCAN": {"J_m2": -0.18, "percent_of_the_clean_work": -5.5}}, "agreement": "The methods agree on the sign. In r²SCAN, PBEsol and RPBE it lowers the work of this parting, which isn't the easiest. They span 0.17 eV, or 18% of the largest."}, "notes_on_the_results": {"doubts": ["In r²SCAN, on the faces, the cell without the guest is magnetic, which may be an artefact."]}}, "structure": {"about": "The lowest form at the boundary, relaxed in r²SCAN, in Å, from the guest outwards. The boundary is normal to z.", "cell": [[5.728, 6.404, 0.0], [-5.728, 6.404, 0.0], [0.0, 0.0, 28.848]], "atoms": "O 0.00 0.00 0.00; Al 0.00 -1.78 0.57; Al -1.44 0.56 -1.11; Al 1.45 0.56 -1.10; Al 0.00 0.92 1.69; Ni 0.00 -1.47 -1.98; Ni 0.00 2.63 -0.69; Ni 1.50 -0.98 2.48; Ni -1.50 -0.98 2.48; Ni 0.00 1.23 -3.04; Al 2.90 -1.69 0.51; Al -2.90 -1.69 0.51; Al -2.87 0.96 1.65; Al 2.87 0.97 1.65; Ni 1.39 2.89 1.34; Ni -1.39 2.89 1.34; Ni -2.83 -1.33 -1.86; Ni 2.83 -1.33 -1.86; Ni -2.84 2.41 -0.61; Ni 2.85 2.41 -0.61; Ni -1.47 -3.47 1.36; Ni 1.47 -3.47 1.36; Ni 0.00 -3.99 -0.61; Al -1.42 -0.69 -3.73; Al 1.42 -0.69 -3.73; Ni -1.42 1.54 3.67; Ni 1.43 1.54 3.67; Al -1.45 3.16 -2.44; Al 1.46 3.16 -2.44; Al 0.00 -2.86 3.15; Al -1.44 -3.29 -2.41; Al 1.45 -3.29 -2.42; Ni -2.86 1.20 -3.04; Ni 2.87 1.20 -3.04; Al 0.00 -0.33 4.35; Al -4.28 0.50 -1.02; Al 4.29 0.50 -1.02; Al 0.00 3.54 3.15; Al 0.00 4.76 0.52; Ni 4.31 -0.92 2.42; Ni -4.31 -0.92 2.42; Ni 0.00 -2.65 -4.38; Al -2.90 -2.88 3.15; Al 2.90 -2.88 3.15; Al -2.88 -0.31 4.37; Al 2.89 -0.31 4.37; Ni 0.00 5.09 -1.88; Al -1.43 1.87 -4.98; Al 1.43 1.87 -4.98; Ni 0.00 -0.04 -5.63; Al 0.00 -5.41 1.64; Ni -1.45 -2.22 5.02; Ni 1.45 -2.22 5.02; Al -4.28 -0.70 -3.72; Al 4.29 -0.70 -3.72; Ni 0.00 3.79 -4.35; Ni -2.84 -2.62 -4.35; Ni 2.85 -2.62 -4.35; Ni -4.29 1.57 3.68; Ni 4.29 1.57 3.68; Ni 0.00 -5.22 -3.02; Al 0.00 2.24 5.63; Ni -2.86 -0.05 -5.61; Ni 2.86 -0.05 -5.61; Ni -1.43 0.34 6.25; Ni 1.43 0.34 6.25; Al -2.85 2.25 5.63; Al 2.86 2.25 5.63; Ni 1.42 4.20 5.03; Ni -1.41 4.20 5.03; Al -1.43 -1.97 -6.28; Al 1.43 -1.97 -6.28; Al -1.43 -4.55 -4.98; Al 1.43 -4.55 -4.98; Al 0.00 -4.15 5.63; Al 0.00 -1.59 6.92; Ni 0.00 2.51 -6.91; Al 0.00 6.11 4.35; Ni -4.30 0.36 6.26; Ni 4.30 0.36 6.26; Al -2.87 -1.58 6.93; Al 2.87 -1.58 6.93; Al -1.43 0.57 -7.53; Al 1.44 0.57 -7.53; Al -1.43 4.43 -6.27; Al 1.44 4.43 -6.27; Ni -2.86 2.51 -6.90; Ni 2.87 2.51 -6.90; Ni 0.00 -3.90 -6.90; Ni -1.43 2.88 7.56; Ni 1.43 2.88 7.56; Al 0.00 0.97 8.19; Ni 0.00 -1.35 -8.22; Al 0.00 4.83 6.94; Ni -1.43 -3.51 7.56; Ni 1.44 -3.51 7.56; Ni 0.00 6.34 -5.60; Al -4.29 0.56 -7.52; Al 4.30 0.57 -7.52; Al -2.86 0.97 8.19; Al 2.86 0.97 8.19; Ni -2.86 -1.36 -8.22; Ni 2.87 -1.36 -8.22; Ni -1.43 -0.97 8.84; Ni 1.43 -0.97 8.84; Al -1.43 3.14 -8.83; Al 1.44 3.14 -8.83; Ni 0.00 1.20 -9.44; Al -1.43 -3.26 -8.83; Al 1.43 -3.26 -8.83; Ni 0.00 5.04 -8.21; Al 0.00 -5.43 8.19; Ni -4.29 -0.96 8.85; Ni 4.30 -0.96 8.85; Al 0.00 -2.87 9.48; Ni -2.86 1.20 -9.43; Ni 2.87 1.20 -9.43; Al 0.00 3.54 9.49; Al -1.43 -0.70 -10.12; Al 1.44 -0.70 -10.12; Al -2.86 -2.87 9.49; Al 2.87 -2.87 9.49; Ni -1.43 1.63 10.12; Ni 1.43 1.63 10.12; Al 0.00 -0.30 10.72; Ni 0.00 -5.20 -9.42; Al -4.29 -0.70 -10.12; Al 4.30 -0.70 -10.12; Ni 0.00 -2.57 -10.77; Al -2.86 -0.30 10.72; Al 2.87 -0.30 10.72; Ni -1.43 -4.78 10.12; Ni 1.44 -4.78 10.12; Ni 0.00 3.83 -10.77; Ni -2.86 -2.57 -10.77; Ni 2.87 -2.57 -10.77; Al -1.43 1.85 -11.30; Al 1.44 1.85 -11.30; Ni -1.43 -2.19 11.42; Ni 1.43 -2.19 11.42; Ni 0.00 -0.08 -12.05; Al 0.00 2.27 12.05; Ni -1.43 4.22 11.42; Ni 1.44 4.22 11.42; Al -1.43 -4.56 -11.30; Al 1.44 -4.56 -11.30; Al 0.00 6.10 10.72; Ni -2.86 -0.08 -12.05; Ni 2.87 -0.08 -12.05; Al -2.86 2.27 12.05; Al 2.87 2.27 12.05; Ni -1.43 0.35 12.55; Ni 1.44 0.35 12.55; Al 0.00 -4.13 12.05; Al -1.43 -1.97 -12.80; Al 1.44 -1.97 -12.80; Ni -4.29 0.35 12.55; Ni 4.30 0.35 12.55; Ni 0.00 2.49 -13.08; Al 0.00 -1.46 13.41; Ni 0.00 6.33 -12.06; Ni -2.86 2.49 -13.08; Al -1.43 4.43 -12.80; Al 1.44 4.43 -12.80; Ni 2.87 2.49 -13.08; Ni 0.00 -3.92 -13.08; Al -2.86 -1.46 13.41; Al 2.87 -1.46 13.41; Al -1.43 0.71 -13.94; Al 1.44 0.71 -13.94; Ni -1.43 3.03 13.82; Ni 1.44 3.03 13.82; Ni -1.43 -3.37 13.82; Al 0.00 4.94 13.41; Ni 1.44 -3.37 13.82; Al -4.29 0.71 -13.94; Al 4.30 0.71 -13.94"}, "run_times": ["relaxations with the learned potential PET-MAD, which propose the guest's sites, 3 runs (128 to 176 atoms): 197 to 649 s each on 16 vCPUs (AMD EPYC).", "r²SCAN relaxation, 2 runs (128 to 129 atoms): 140 to 430 s each on 8 vCPUs (AMD EPYC).", "r²SCAN single point, with a search for lower electronic states, in the DFT code (128 atoms): 41 s on one H100.", "r²SCAN single point, with a search for lower electronic states, in the DFT code, 4 runs (129 to 177 atoms): 42 to 151 s each on one H200.", "PBEsol stresses of the perfect crystal, for its lattice, in the DFT code (2 atoms): 5 s on 16 vCPUs (AMD EPYC).", "PBEsol single point, with a search for lower electronic states, in the DFT code, 7 runs (128 to 177 atoms): 19 to 43 s each on one H200.", "RPBE stresses of the perfect crystal, for its lattice, in the DFT code (2 atoms): 7 s on 16 vCPUs (AMD EPYC).", "RPBE single point, with a search for lower electronic states, in the DFT code, 6 runs (129 to 177 atoms): 21 to 47 s each on one H200.", "RPBE single point, with a search for lower electronic states, in the DFT code (128 atoms): 23 s on one H100.", "r²SCAN relaxation, 9 runs (176 to 177 atoms): 138 to 624 s each on 16 vCPUs (AMD EPYC, Intel Xeon).", "r²SCAN single point, with a search for lower electronic states, in the DFT code, 6 runs (176 to 177 atoms): 650 to 1,231 s each on 16 vCPUs (AMD EPYC).", "r²SCAN relaxation, 6 runs (176 to 177 atoms): 12 to 16 s each on one H200."]}